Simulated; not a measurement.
{"formula": "YCo5Si3", "space_group": "P6_3/m", "property": "vacancy", "of": {"defect": "Co vacancy", "charge": 0}, "method": {"name": "r²SCAN supercell, relaxed in a fixed cell", "program": "dft", "known_error": "In 25 pure metals the vacancy's energy was 0.3 eV from the measured one on average and up to 1.1 eV off; no alloy or metallic compound was checked, and of magnetic compounds only two oxides, whose O vacancies were 0.3 and 0.9 eV too high."}, "notes": ["An element's sites are numbered in the order in which the structure lists them.", "The remaining notes are on the crystal's structure and ground state.", "r²SCAN puts the magnetic metals Cr, Fe and Co too low in energy beside many of their compounds, so one that has been made can seem unstable, most of all where that element is among its competing phases.", "r²SCAN can give a metal moments that are too large, or that the real one lacks, and can choose the wrong order."], "caution": "The crystal's structure or ground state is in some doubt; see the notes after the results.", "values": {"formation_energy_with_its_atom_put_in_its_element_eV": null, "element_as": null, "change_of_net_moment_muB": null}, "structure": {"cell": {"a": 14.567, "c": 3.684}, "sites": [["Y", "6h", 0.1012, 0.3936, 0.25], ["Co", "6h", 0.0302, 0.1247, 0.25], ["Co", "6h", 0.048, 0.7806, 0.25], ["Co", "6h", 0.2253, 0.6523, 0.25], ["Co", "6h", 0.4134, 0.1467, 0.25], ["Co", "6h", 0.5336, 0.0744, 0.25], ["Si", "6h", 0.063, 0.63, 0.25], ["Si", "6h", 0.2465, 0.1275, 0.25], ["Si", "6h", 0.5574, 0.3178, 0.25]], "relaxed_in": "r²SCAN", "starting_structure": "a calculated one from the Materials Project"}, "ground_state": {"method": "r²SCAN", "program": "dft", "energy_above_hull_meV_per_atom": 40, "magnetic_order": "ferromagnetic", "kind_of_order_is_decided_in_this_method": false}, "notes_on_the_results": {"notes": ["Its energy isn't settled. It changes the moments of atoms over 5.1 Å away by up to 0.4 μB, so the supercell has left the crystal's magnetic state. In a supercell of 162 atoms that repeats every 11.1 Å, the calculation gave 1.11 eV for the vacancy on Co2, against ferromagnetic fcc Co (space group Fm-3m, lower in r²SCAN than its usual form). The cell's net moment changed by −0.13 μB. A lone vacancy's energy in this crystal may be very different, so nothing here counts as a value. A learned potential (PET-OMat) gave DFT its first guess.", "The remaining notes are on the crystal's structure and ground state.", "The magnetic order is undecided, since the lowest states are too close to rank with confidence."]}, "run_times": {"this_property": ["Choice of a supercell: 1 s on 16 vCPUs (Intel Xeon).", "The learned potential PET-OMat, relaxations of a supercell with a vacancy (161 atoms, 5 defect positions): 2.1 min on 16 vCPUs (AMD EPYC).", "r²SCAN relaxation in a fixed cell, 8 runs (12 k-points, spin-polarised): from 13 min (161 atoms, 4 steps) to 84 min (161 atoms, 16 steps) on 16 vCPUs, summing to 4.6 h.", "r²SCAN single point, 7 runs (spin-polarised): from 41 s (54 atoms, 36 k-points) to 24 min (161 atoms, 12 k-points) on 16 vCPUs (Intel Xeon), summing to 91 min.", "r²SCAN single point, 2 runs (161 atoms, 96 k-points, spin-polarised): 32 to 37 min each on 32 vCPUs (Intel Xeon).", "Together these used 135 vCPU-hours.", "Its runs, timed or not, include those on the perfect crystal, but not any shared ones behind its element's energy."]}}